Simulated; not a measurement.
{"formula": "WMo3Te4Se4", "space_group": "P3m1", "property": "band gap under pressure", "method": {"name": "r²SCAN+rVV10, from cells of slightly less and more volume with the shape and atoms relaxed, at 0 K", "program": "dft", "known_error": "In our tests of r²SCAN on nine mostly stiff crystals without moments, the gap's dE/d ln V was on average 1.0 eV from the measured one and its dE/dP 7 meV per GPa, though a soft crystal's error per GPa can be many times that."}, "notes": ["Its molecules, chains or layers are only weakly bound to one another, so the modulus, and any slope per GPa, is rough.", "The remaining notes are on the crystal's structure and ground state.", "The ground state's two gaps alone don't show whether spin–orbit coupling has inverted the bands.", "With spin–orbit coupling a gap in r²SCAN+rVV10 is usually too narrow, unless the bands are inverted, so it needn't be nearer the real one than the gap without."], "caution": "Some of these results are doubtful; see the notes after them.", "values": {"gap_slope_with_pressure_meV_per_GPa": 53.2, "gap_slope_with_log_volume_eV": -1.96, "least_direct_gap_slope_with_log_volume_eV": -1.96, "hydrostatic_bulk_modulus_GPa": 36.8}, "structure": {"cell": {"a": 3.419, "c": 27.312}, "sites": [["W", "1a", 0, 0, 0], ["Mo", "1a", 0, 0, 0.4857], ["Mo", "1b", "1/3", "2/3", 0.2498], ["Mo", "1b", "1/3", "2/3", 0.7355], ["Te", "1a", 0, 0, 0.6681], ["Te", "1a", 0, 0, 0.8029], ["Te", "1b", "1/3", "2/3", 0.0677], ["Te", "1b", "1/3", "2/3", 0.9323], ["Se", "1a", 0, 0, 0.1904], ["Se", "1a", 0, 0, 0.3091], ["Se", "1b", "1/3", "2/3", 0.4264], ["Se", "1b", "1/3", "2/3", 0.5451]], "relaxed_in": "r²SCAN+rVV10", "starting_structure": "a calculated one from the Alexandria database"}, "ground_state": {"method": "r²SCAN+rVV10", "program": "dft", "energy_above_hull_meV_per_atom": 52, "band_gap_eV": 0.4, "band_gap_with_spin_orbit_eV": 0.18, "magnetic_order": "none"}, "notes_on_the_results": {"notes": ["With 2% less and more volume (steps of 0.02 in ln V), and the shape and atoms relaxed, the pressure changes by +0.82 and −0.65 GPa, which is a bulk modulus of 36.8 GPa. Each 1% of volume changes a by 0.15% and c by 0.71%.", "The r²SCAN+rVV10 gap changes by +39 meV when squeezed and by −39 meV when stretched, so dE/d ln V is −1.96 eV and dE/dP is 53.2 meV per GPa.", "The gap stays direct, so the least direct gap has nearly the same slope.", "Spin–orbit coupling more than halves the gap in r²SCAN+rVV10, so these values, which leave it out, may be far off.", "The remaining notes are on the crystal's structure and ground state.", "In r²SCAN+rVV10, a gap as narrow as this crystal's is often half the real one, or less."]}, "run_times": {"this_property": ["r²SCAN+rVV10 relaxation in a fixed cell, 7 runs (12 atoms, 144 k-points): from 27 s (1 step) to 3.8 min (7 steps) on 16 vCPUs, summing to 11 min.", "r²SCAN+rVV10 single point with band energies, 3 runs (12 atoms, 144 k-points, bands at 27 k-points): 23 to 31 s each on 16 vCPUs, summing to 79 s.", "Together these used 3.2 vCPU-hours."]}}